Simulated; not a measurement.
{"formula": "TlBaPSe4", "space_group": "P2_1/m", "property": "effective masses", "method": {"name": "r²SCAN+rVV10 without spin–orbit coupling or phonons, as the bare bands' conductivity masses, averaged over each edge's carriers at 300 K", "program": "The DFT code and BoltzTraP2 26.3.1", "known_error": "In our tests against HSE06 with spin–orbit coupling, r²SCAN's mean masses were 8% off for the electrons of 12 semiconductors and 13% off for the holes of nine, which were mostly too light."}, "notes": ["A carrier's mass is the harmonic mean over directions.", "The distance to the next band is the least at one k-point, among the states within 0.1 eV of the edge.", "Spin–orbit coupling on its heavy atoms can change the masses markedly.", "Coordinates of k are in the reciprocal axes of the conventional cell.", "The remaining notes are on the crystal's structure and ground state.", "The gap in r²SCAN+rVV10 is typically 20 to 30% too narrow, by our tests."], "structure": {"cell": {"a": 6.859, "b": 6.985, "c": 9.107, "beta": 108.26}, "sites": [["Tl", "2e", 0.2055, 0.25, 0.414], ["Ba", "2e", 0.281, 0.25, 0.9627], ["P", "2e", 0.6825, 0.25, 0.7749], ["Se", "2e", 0.8293, 0.25, 0.0322], ["Se", "2e", 0.9007, 0.25, 0.6447], ["Se", "4f", 0.4779, 0.5015, 0.7172]], "relaxed_in": "r²SCAN+rVV10", "starting_structure": "a calculated one from the Alexandria database"}, "values": {"electron_mass_mₑ": 0.59, "electron_masses_by_direction_mₑ": {"at 3° from [10−1]": 0.48, "along b": 0.5, "at 14° from [101]": 0.98}, "electron_density_of_states_mass_mₑ": 0.62, "effective_density_of_conduction_states_at_300_K_per_cm3": 1.2e+19, "conduction_bottom_at": "zone-boundary point k = (0.5, 0, −0.5)", "distance_to_the_next_conduction_band_eV": 0.79, "hole_mass_mₑ": 0.82, "hole_masses_by_direction_mₑ": {"along b": 0.31, "at 8° from a": 3.3, "at 8° from the normal to the ab plane": 9.8}, "hole_density_of_states_mass_mₑ": 2.3, "effective_density_of_valence_states_at_300_K_per_cm3": 8.9e+19, "valence_top_at": "zone-boundary point k = (0.5, 0, 0)", "distance_to_the_next_valence_band_eV": 0.08}, "ground_state": {"method": "r²SCAN+rVV10", "program": "dft", "energy_above_hull_meV_per_atom": 9, "magnetic_order": "none"}, "run_times": {"this_property": ["r²SCAN+rVV10 single point with band energies, 6 runs (14 atoms, 24 k-points): from 19 s (bands at 42 k-points) to 30 s (bands at 251 k-points) on 16 vCPUs (Intel Xeon), summing to 2.5 min.", "r²SCAN+rVV10 single point with band energies (14 atoms, 24 k-points, bands at 1 k-point): 16 s on 4 vCPUs (Intel Xeon).", "BoltzTraP2, band interpolation and Boltzmann transport (14 atoms, 6 bands, 775 irreducible k-points): 20 s on 4 vCPUs (AMD EPYC).", "Together these used 42 vCPU-minutes."]}}